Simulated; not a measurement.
{"material": "amorphous SiO₂/largely crystalline HfO₂ with an oxide layer of 75% Sn and 25% Na", "family": "dipole layers between amorphous silica and largely crystalline hafnia", "design": {"dopant": "Na", "codopant": "Sn", "share": 75}, "added_cations_1e14_per_cm2": {"Na": 1.81, "Sn": 5.44}, "method": "Learned potentials made this structure. NEP89 quenched the two films, and PET-MAD relaxed them, and then, with every mass set to 25 u, melted the middle of the stack at 5000 K, held it at 3200 K for 4.5 ps, cooled it to 1400 K in 9 ps and then to 100 K, and relaxed it. r²SCAN at 500 eV (PAW, Γ point, dipole correction) then relaxed it for up to 12 steps, towards 0.12 eV/Å. Atoms tagged 0 stayed where the potentials put them, and those tagged 2 moved as one body. The undoped stacks' and crystalline oxides' values were calculated beforehand in the DFT code, with the same PAW files. A threshold shift is the vacuum step of a blank, which is the same stack with a layer of HfO₂, less this stack's.", "check_against_measurements": "This method missed its check: for six elements, differences between mean shifts were 0.32 V off, where 0.25 was allowed and predicting no change gives 0.44. That supports a large change's direction, and not its size. The other quantities are unchecked. No measured shift was compared for Na. No measured shift was compared for Sn.", "limits": "There is no silicon channel, gate metal or fixed charge, and the layer was put at the interface by hand. The potentials have no explicit long-range electrostatics. PET-MAD's energies favour large dipoles more than r²SCAN's do, so it probably exaggerates differences between layers. The slab's free faces can set its gap. The melt's height is fixed by an assumed volume for each oxide, which the added thickness mostly repeats.", "note": "This is one small glass. Its step scatters from glass to glass by 0.6 to 1.2 V, depending on the layer, so only the mean of many is a prediction. A state's shares are as the DFT code divides it among the atoms, and another division would give other shares.", "zero_of_the_shifts": "The blank only adds HfO₂ to HfO₂, which should shift nothing, yet its vacuum step lies 0.26 ± 0.05 V from that of the stack with no layer, for an unknown cause. So the zero of these shifts is unsure by about that much, and those from the blank were mostly more negative than the measured ones.", "threshold_shift_of_all_cells_V": {"mean": -0.454, "standard_error": 0.077, "cells": 123, "mean_from_the_stack_with_no_layer": -0.196}, "r2SCAN": {"vacuum_step_hafnia_less_silica_eV": -0.679, "slab_gap_eV": 3.049, "highest_filled_state_shares": {"O": 0.93, "Si": 0.0, "Hf": 0.07, "Sn": 0.0, "Na": 0.0}, "lowest_empty_state_shares": {"O": 0.6, "Si": 0.03, "Hf": 0.05, "Sn": 0.3, "Na": 0.02}, "threshold_shift_V": -1.245, "largest_force_left_eV_per_angstrom": 0.141, "dopants": {"Na": {"effective_coordination_number": 3.8, "oxygen_bond_angstrom": 2.391, "share_of_its_oxygens_on_Si": 0.11, "share_of_its_oxygens_on_Hf": 0.78}, "Sn": {"effective_coordination_number": 4.88, "oxygen_bond_angstrom": 2.063, "share_of_its_oxygens_on_Si": 0.25, "share_of_its_oxygens_on_Hf": 0.75}}, "Si_O_Si_bridges": 44, "oxygens_on_one_Si": 8, "O_O_bonds": 1}, "structure_from_the_learned_potentials": {"cell_angstrom": [10.5, 10.5, 29.0], "elements": "O O O O O Si O Si O O O O Si O Si O Si O Si O O O O Si O Si Si Si O Si O O O Si O Si Si O Si Si O O Si O O Si O Si O O O O O O O Si Si O O O O Si O O O O O O Si O O Si O O O O Hf O Hf Hf Hf Hf O O O O O O O Hf O O O O O O Hf O Hf Hf O O O O O O Hf O O O O Hf O Hf O O O Hf O Hf O O O O Hf O O O O O Hf Hf Hf O O Hf Hf O O Hf O Hf Hf Hf Sn Na Sn Na O Sn O Sn O O O O O O Sn O Sn O O O O", "tags": "111010001010100110011111111010010001111111010010001100111010000001000010112111222221212221211121221211112122112121212222221122122212111112112112111111111111111111111", "positions_angstrom": [[4.454, 1.451, 10.718], [2.299, 7.648, 9.859], [5.434, 5.986, 12.114], [7.817, 4.798, 8.069], [0.409, 4.21, 12.051], [1.522, 1.25, 6.318], [5.402, 3.393, 7.812], [4.64, 0.647, 6.449], [6.651, 8.38, 12.189], [2.52, 8.545, 5.498], [4.269, 4.674, 9.864], [1.077, 5.396, 6.799], [4.62, 0.288, 9.569], [9.558, 6.74, 8.03], [8.636, 4.002, 6.913], [9.588, 0.922, 9.441], [2.762, 7.486, 11.389], [3.071, 0.876, 6.204], [10.462, 2.067, 8.671], [4.206, 8.173, 11.501], [1.83, 8.232, 12.479], [7.427, 6.925, 9.511], [4.054, 1.368, 13.446], [9.838, 5.426, 11.778], [7.812, 1.568, 13.738], [0.221, 8.249, 12.264], [3.654, 1.435, 15.049], [1.106, 8.886, 6.215], [2.566, 8.042, 16.347], [4.436, 5.568, 5.817], [0.708, 10.421, 5.755], [0.649, 2.92, 9.85], [4.964, 9.688, 5.816], [10.241, 6.297, 6.611], [1.336, 2.779, 5.712], [7.04, 9.162, 10.821], [4.274, 5.049, 11.449], [7.97, 10.44, 11.218], [3.762, 2.113, 12.045], [9.494, 0.343, 10.952], [2.901, 5.893, 11.756], [9.137, 5.056, 10.338], [2.011, 4.146, 6.345], [8.044, 8.215, 9.892], [1.316, 8.785, 7.842], [4.153, 4.334, 8.297], [2.141, 2.17, 11.882], [5.995, 3.208, 6.288], [0.04, 7.7, 5.833], [4.352, 5.691, 7.438], [10.483, 6.876, 11.42], [6.232, 9.764, 15.301], [7.597, 3.036, 6.182], [9.241, 5.176, 5.943], [3.13, 10.124, 9.502], [0.732, 2.773, 11.44], [5.285, 7.591, 12.571], [9.753, 3.099, 7.654], [0.345, 10.36, 17.698], [5.626, 4.54, 5.423], [3.855, 8.33, 7.737], [4.02, 8.399, 6.107], [4.667, 7.1, 5.371], [5.421, 1.825, 5.684], [1.115, 1.322, 7.863], [5.783, 9.766, 10.023], [2.792, 3.655, 7.698], [5.012, 0.698, 8.033], [2.661, 8.774, 8.759], [3.067, 4.83, 5.303], [4.287, 3.64, 12.23], [8.626, 5.834, 8.999], [5.86, 2.957, 19.615], [7.225, 2.506, 17.023], [2.245, 2.002, 23.696], [5.873, 8.31, 19.861], [4.14, 9.526, 19.593], [2.066, 3.018, 19.904], [7.495, 8.399, 23.269], [2.243, 5.813, 22.174], [0.494, 8.4, 23.272], [0.495, 3.149, 23.271], [7.495, 6.926, 21.881], [9.372, 0.35, 19.934], [0.494, 9.651, 21.687], [0.277, 2.655, 17.655], [0.495, 1.678, 21.881], [5.746, 7.254, 23.695], [0.495, 4.401, 21.688], [5.668, 6.791, 18.479], [9.242, 9.693, 23.642], [3.721, 7.704, 18.928], [2.177, 5.57, 19.966], [0.623, 0.043, 14.469], [9.244, 2.002, 23.695], [6.955, 5.167, 17.942], [3.995, 8.399, 23.272], [7.494, 1.677, 21.881], [5.553, 1.498, 18.168], [5.744, 5.813, 22.173], [7.49, 0.241, 18.121], [9.014, 2.965, 19.391], [10.251, 3.126, 14.808], [5.73, 5.511, 20.119], [2.244, 7.253, 23.697], [5.67, 0.378, 20.018], [5.743, 0.564, 22.17], [9.244, 7.252, 23.696], [3.871, 2.413, 18.199], [4.705, 7.776, 14.047], [3.992, 4.399, 21.69], [0.462, 9.547, 19.588], [7.494, 9.65, 21.685], [2.368, 6.518, 18.128], [3.992, 9.649, 21.688], [2.601, 2.619, 15.382], [2.242, 9.694, 23.645], [2.244, 0.564, 22.172], [0.495, 6.927, 21.882], [9.244, 0.564, 22.17], [5.744, 2.003, 23.696], [5.744, 4.445, 23.647], [9.294, 8.3, 19.784], [9.263, 5.536, 19.818], [7.494, 3.149, 23.272], [3.994, 1.677, 21.882], [5.341, 7.3, 16.594], [3.994, 6.926, 21.885], [7.492, 4.4, 21.688], [2.241, 4.444, 23.648], [7.4, 4.18, 19.623], [9.245, 5.813, 22.172], [7.563, 9.337, 19.561], [4.649, 10.107, 17.724], [0.851, 7.784, 18.641], [1.074, 3.671, 16.091], [3.846, 3.895, 19.538], [9.244, 4.442, 23.644], [2.29, 10.343, 19.983], [1.017, 9.416, 16.062], [5.745, 9.695, 23.644], [0.458, 3.981, 19.481], [9.475, 6.885, 18.242], [3.994, 3.148, 23.272], [6.965, 1.07, 15.453], [3.368, 6.13, 14.746], [4.477, 8.934, 15.886], [7.661, 8.244, 15.906], [1.232, 5.483, 15.136], [9.198, 1.394, 17.992], [10.144, 7.914, 16.295], [9.716, 1.355, 14.221], [10.073, 1.613, 11.931], [9.061, 5.556, 13.189], [7.617, 7.736, 18.119], [10.384, 9.566, 11.369], [8.813, 5.742, 16.251], [3.104, 10.435, 15.46], [7.045, 4.572, 15.972], [3.945, 5.234, 17.974], [10.011, 6.414, 14.793], [9.997, 8.128, 13.692], [0.723, 5.184, 17.782], [5.067, 1.726, 15.851], [8.932, 0.707, 16.015]]}, "structure_after_r2SCAN": {"cell_angstrom": [10.5, 10.5, 29.0], "elements": "O O O O O Si O Si O O O O Si O Si O Si O Si O O O O Si O Si Si Si O Si O O O Si O Si Si O Si Si O O Si O O Si O Si O O O O O O O Si Si O O O O Si O O O O O O Si O O Si O O O O Hf O Hf Hf Hf Hf O O O O O O O Hf O O O O O O Hf O Hf Hf O O O O O O Hf O O O O Hf O Hf O O O Hf O Hf O O O O Hf O O O O O Hf Hf Hf O O Hf Hf O O Hf O Hf Hf Hf Sn Na Sn Na O Sn O Sn O O O O O O Sn O Sn O O O O", "tags": "111010001010100110011111111010010001111111010010001100111010000001000010112111222221212221211121221211112122112121212222221122122212111112112112111111111111111111111", "positions_angstrom": [[4.448, 1.518, 10.606], [2.315, 7.563, 9.765], [5.554, 5.819, 12.02], [7.817, 4.798, 8.069], [0.451, 4.232, 12.036], [1.522, 1.25, 6.318], [5.402, 3.393, 7.812], [4.64, 0.647, 6.449], [6.722, 8.277, 12.123], [2.52, 8.545, 5.498], [4.267, 4.592, 9.863], [1.077, 5.396, 6.799], [4.635, 0.288, 9.558], [9.558, 6.74, 8.03], [8.636, 4.002, 6.913], [9.628, 0.877, 9.416], [2.894, 7.409, 11.253], [3.071, 0.876, 6.204], [10.462, 2.067, 8.671], [4.402, 7.945, 11.185], [2.094, 8.355, 12.277], [7.419, 6.919, 9.501], [4.06, 1.15, 13.247], [9.932, 5.484, 11.744], [7.719, 1.439, 13.639], [0.486, 8.283, 12.276], [3.602, 1.133, 14.83], [1.106, 8.886, 6.215], [2.39, 7.806, 16.076], [4.436, 5.568, 5.817], [0.708, 10.421, 5.755], [0.614, 2.955, 9.832], [4.964, 9.688, 5.816], [10.241, 6.297, 6.611], [1.336, 2.779, 5.712], [7.077, 9.148, 10.8], [4.307, 4.952, 11.44], [8.048, 10.379, 11.219], [3.743, 2.057, 11.968], [9.557, 0.31, 10.932], [2.96, 5.843, 11.725], [9.199, 5.124, 10.331], [2.011, 4.146, 6.345], [8.033, 8.224, 9.796], [1.316, 8.785, 7.842], [4.153, 4.334, 8.297], [2.13, 2.148, 11.803], [5.995, 3.208, 6.288], [0.04, 7.7, 5.833], [4.352, 5.691, 7.438], [10.639, 6.915, 11.457], [6.15, 9.381, 15.023], [7.597, 3.036, 6.182], [9.241, 5.176, 5.943], [3.153, 10.091, 9.534], [0.726, 2.785, 11.419], [5.36, 7.429, 12.396], [9.753, 3.099, 7.654], [0.263, 9.962, 17.373], [5.626, 4.54, 5.423], [3.855, 8.33, 7.737], [4.02, 8.399, 6.107], [4.667, 7.1, 5.371], [5.421, 1.825, 5.684], [1.115, 1.322, 7.863], [5.826, 9.828, 10.057], [2.792, 3.655, 7.698], [5.012, 0.698, 8.033], [2.661, 8.774, 8.759], [3.067, 4.83, 5.303], [4.264, 3.57, 12.26], [8.626, 5.834, 8.999], [5.713, 2.576, 19.299], [7.224, 2.185, 16.741], [2.079, 1.606, 23.358], [5.684, 7.914, 19.545], [3.956, 9.112, 19.276], [1.937, 2.612, 19.612], [7.328, 8.003, 22.931], [2.077, 5.417, 21.835], [0.328, 8.004, 22.933], [0.328, 2.753, 22.933], [7.329, 6.53, 21.543], [9.199, -0.025, 19.578], [0.328, 9.255, 21.348], [0.191, 2.243, 17.392], [0.329, 1.282, 21.543], [5.579, 6.858, 23.357], [0.329, 4.005, 21.35], [5.489, 6.408, 18.153], [9.076, 9.297, 23.304], [3.542, 7.306, 18.574], [2.063, 5.152, 19.615], [0.616, 0.037, 14.178], [9.077, 1.606, 23.356], [6.79, 4.792, 17.609], [3.829, 8.003, 22.934], [7.327, 1.281, 21.542], [5.379, 1.148, 17.88], [5.577, 5.417, 21.835], [7.314, -0.115, 17.731], [8.874, 2.599, 19.095], [10.202, 3.035, 14.654], [5.533, 5.114, 19.765], [2.078, 6.857, 23.359], [5.511, -0.028, 19.678], [5.577, 0.168, 21.832], [9.078, 6.856, 23.358], [3.707, 2.07, 17.869], [4.588, 7.572, 13.778], [3.826, 4.003, 21.352], [0.317, 9.155, 19.246], [7.328, 9.254, 21.347], [2.179, 6.176, 17.702], [3.826, 9.253, 21.35], [2.589, 2.342, 15.15], [2.076, 9.298, 23.307], [2.077, 0.168, 21.833], [0.328, 6.531, 21.544], [9.078, 0.168, 21.832], [5.578, 1.607, 23.358], [5.577, 4.049, 23.309], [9.089, 7.968, 19.466], [9.07, 5.154, 19.554], [7.328, 2.753, 22.933], [3.828, 1.281, 21.544], [5.139, 6.923, 16.251], [3.828, 6.53, 21.547], [7.326, 4.004, 21.35], [2.075, 4.048, 23.31], [7.249, 3.798, 19.294], [9.078, 5.418, 21.834], [7.348, 8.977, 19.21], [4.488, 9.731, 17.422], [0.702, 7.33, 18.492], [1.084, 3.343, 15.968], [3.671, 3.565, 19.212], [9.077, 4.046, 23.306], [2.128, 9.951, 19.66], [0.865, 9.139, 15.638], [5.578, 9.299, 23.306], [0.338, 3.591, 19.235], [9.293, 6.519, 18.02], [3.828, 2.753, 22.934], [6.928, 0.639, 15.28], [3.723, 5.627, 14.764], [4.334, 8.632, 15.619], [7.38, 7.637, 15.576], [1.382, 5.252, 15.161], [9.08, 1.028, 17.732], [9.997, 7.589, 16.185], [9.635, 1.265, 14.078], [10.056, 1.632, 11.865], [9.101, 5.641, 13.118], [7.413, 7.363, 17.814], [10.457, 9.563, 11.416], [8.756, 5.382, 16.042], [3.0, 10.14, 15.141], [7.074, 4.138, 15.683], [3.731, 4.858, 17.571], [10.133, 6.128, 14.778], [10.557, 8.009, 13.821], [0.543, 4.789, 17.552], [5.023, 1.339, 15.648], [8.915, 0.328, 15.754]]}, "run_times": ["melt and quench of 2 cells with the learned potential PET-MAD, 64 runs (165 atoms): 2,116 to 9,102 s each on 4 vCPUs (AMD EPYC, Intel Xeon).", "r²SCAN relaxation, 128 runs (165 atoms): 138 to 1,027 s each on 16 vCPUs (AMD EPYC, Intel Xeon).", "HSE06 single point, 4 runs (165 atoms): 750 to 912 s each on 16 vCPUs (Intel Xeon)."]}